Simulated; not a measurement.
{"formula": "Cd3NpO6", "space_group": "R-3", "property": "relaxed structure and formation energy", "method": {"name": "r²SCAN", "program": "dft", "known_error": "On compounds of Pa to Cm in our tests, with or without rVV10, it missed over 50 measured formation enthalpies by 0.07 to 0.08 eV per atom and 147 volumes by 2.2% on average."}, "notes": ["A learned potential took the relaxation's first steps, and DFT finished it. No distortion of lower symmetry was looked for, except any that an order of spins or orbitals brings, so the crystal may be unstable against one.", "The values with spin–orbit coupling rest on a further run, with no atom moved and the spins started along c. All the others leave it out. With Pa to Cm we haven't tested the coupling's effect on the formation energy against measurement, and it can differ much between functionals and between programs.", "The hull is built from a list of measured and predicted phases of these elements, in the same method. Most of those were relaxed by a learned potential and then loosely by DFT, which in a few left the potential's cell as it was.", "In our tests the cohesive energies of Th to Cm missed by up to 1 eV per atom.", "A label such as Np1 counts that element's sites, in the structure's order.", "The formation energy is relative to hcp Cd, α-Np and O₂ molecules.", "A partly filled 5f shell has several states in r²SCAN, and a calculation can end in one that is up to 0.1 eV per atom above the lowest, with another gap and another ranking of the magnetic orders.", "The moments on neptunium are the spins alone, without the orbital moment, which opposes the spin and is usually as large or larger. The real moments on neptunium, and their order, may be quite different, or they may vanish.", "Neptunium has no stable isotope, so this crystal is radioactive.", "With spin–orbit coupling a gap in r²SCAN is usually too narrow, so it needn't be nearer the real one than the gap without.", "r²SCAN can choose the wrong magnetic order, or give one to a crystal that really has none."], "caution": "Some of these results are doubtful; see the notes after them.", "structure": {"cell": {"a": 9.446, "c": 11.147}, "sites": [["Cd", "18f", 0.0407, 0.2692, 0.2088], ["Np", "3a", 0, 0, 0], ["Np", "3b", 0, 0, 0.5], ["O", "18f", 0.0223, 0.1844, 0.8872], ["O", "18f", 0.0241, 0.1967, 0.4003]], "relaxed_in": "r²SCAN", "before_relaxation": {"source": "a calculated one from the Alexandria database", "space_group": "R-3", "cell": {"a": 9.562, "c": 11.322}, "sites": [["Cd", "18f", 0.0407, 0.2687, 0.209], ["Np", "3a", 0, 0, 0], ["Np", "3b", 0, 0, 0.5], ["O", "18f", 0.0216, 0.1841, 0.8885], ["O", "18f", 0.026, 0.1955, 0.4001]]}}, "values": {"formation_energy_eV_per_atom": -1.989, "energy_above_hull_meV_per_atom": 0, "cohesive_energy_eV_per_atom": 4.45, "band_gap_eV": 2.14, "gap_is_direct": false, "least_direct_gap_eV": 2.18, "density_g_per_cm3": 7.75, "volume_Å3_per_atom": 14.36, "magnetic_order": "ferrimagnetic", "kind_of_order_is_decided_in_this_method": false, "net_moment_μB_per_formula_unit": 0.0, "formation_energy_with_spin_orbit_eV_per_atom": -2.016, "band_gap_with_spin_orbit_eV": 1.8, "dimensions_of_bonding": 3, "is_polar": false, "nearest_neighbours_Å": {"Np–O": 2.07, "Cd–O": 2.22}, "neighbours": {"Cd": "6 O at 2.22 to 2.43 Å", "Np1": "6 O at 2.07 Å [NpO₆ octahedron, angles 87 to 93°]", "Np2": "6 O at 2.08 Å [NpO₆ octahedron, angles 86 to 94°]", "O1": "1 Np at 2.07 Å and 3 Cd (1 at 2.23, 1 at 2.32 and 1 at 2.41 Å)", "O2": "1 Np at 2.08 Å and 3 Cd (1 at 2.22, 1 at 2.37 and 1 at 2.43 Å)"}, "shortest_distances_of_other_pairs_Å": {"Cd–Np": 3.32, "Cd–Cd": 3.46}, "lowest_mixture_of_other_formulas": [{"formula": "CdNpO4", "space_group": "Cmmm", "share_of_atoms": 0.6, "formation_energy_eV_per_atom": -2.478, "structure_is_by_analogy": true}, {"formula": "CdO", "space_group": "Fm-3m", "share_of_atoms": 0.4, "formation_energy_eV_per_atom": -1.257, "structure_is_from": "the Materials Project"}], "energy_above_that_mixture_meV_per_atom": 0}, "notes_on_the_results": {"notes": ["The lowest orders that were compared lie within 1 meV per magnetic atom of each other, so in this method the crystal would order only below about 10 K, if at all, unless other pairs of spins couple more strongly.", "Through its 6 O, Cd shares edges with 4 Cd and 2 Np, and corners with 4 Cd (Cd–O–Cd 119 to 121°) and 2 Np. Through its 6 O, each Np shares edges with 6 Cd, and corners with 6 Cd.", "Another structure of this formula, one built by analogy in space group P2_1/c, lies 4 meV per atom below the crystal, which counts as a tie, and its volume is about 7% smaller.", "The relaxed crystal is itself among the listed phases, one from Alexandria.", "The magnetic order is undecided, since the lowest states are too close to rank with confidence. Its opposed Np moments are equal, as in an antiferromagnet, and it counts as ferrimagnetic only because no symmetry relates their sites.", "The band gap runs from the top of the valence bands at the zone-boundary point k = (0.5, 0.5, 0) in the spin of the negative moments to the bottom of the conduction bands at the zone-boundary point k = (0.5, 0.5, 0) in the other. The least direct gap within one spin lies at the zone-boundary point k = (0.5, 0.5, 0). r²SCAN puts the filled 5f levels of neptunium too high and the empty ones too low, so the real gap may be much wider than r²SCAN's, as it was by 1.5 to 2 eV in our tests of three dioxides. Here k is in the reciprocal axes of the conventional cell."]}, "run_times": {"relaxation_and_ground_state": ["The learned potential PET-OMat, first guess at the structure, which DFT may not use (20 atoms): 10 s on 4 vCPUs (Intel Xeon).", "r²SCAN single point, 10 runs: from 21 s (20 atoms, 3×3×3 k-mesh, spin-polarised, light settings) to 8.7 min (80 atoms, 8 k-points, spin-polarised, light settings) on 4 vCPUs, summing to 16 min.", "r²SCAN single point, 2 runs (spin-polarised): 6 s (20 atoms, 32 k-points) and 12 s (40 atoms, 16 k-points, light settings) on one H100 GPU.", "r²SCAN single point, 7 runs (spin-polarised): from 9 s (20 atoms, 3×3×3 k-mesh, light settings) to 99 s (40 atoms, 16 k-points, light settings) on 16 vCPUs, summing to 5.4 min.", "r²SCAN single point (80 atoms, 8 k-points, spin-polarised, light settings): 6.7 min on 32 vCPUs (Intel Xeon).", "r²SCAN relaxation (20 atoms, 32 k-points, spin-polarised, 9 steps): 5.2 min on 4 vCPUs (Intel Xeon Platinum 8488C).", "r²SCAN single point with band energies (20 atoms, 128 k-points, bands at 57 k-points, spin-polarised): 44 s on 16 vCPUs (AMD EPYC).", "r²SCAN single point with band energies, 3 runs (20 atoms, spin-polarised): from 37 s (3×3×3 k-mesh, bands at 15 k-points) to 2.7 min (128 k-points, bands at 19 k-points) on 4 vCPUs, summing to 5.7 min.", "r²SCAN+SOC single point with band energies (20 atoms, 3×3×3 k-mesh, bands at 15 k-points): 53 s on 16 vCPUs (AMD EPYC).", "r²SCAN+SOC single point with band energies (20 atoms, 3×3×3 k-mesh, with a search for the band edges over many further k-points): 21 s on one H100 GPU.", "Together these used 7.2 vCPU-hours and 39 s of an H100."]}}